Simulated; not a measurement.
{"formula": "BaBiO(BO3)", "space_group": "C2/m", "property": "relaxed structure and formation energy", "method": {"name": "r²SCAN", "program": "dft", "known_error": "On oxides and halides in our tests, it missed measured formation enthalpies by 0.07 eV per atom and volumes by 1% on average. Its competing phases and elements may have used one too. Put on one zero, their energies agreed within 0.13 meV per atom in nine of ten, but about one magnetic run in fifty ended in another state."}, "notes": ["A learned potential took the relaxation's first steps, and DFT finished it. No distortion of lower symmetry was looked for, except any that an order of spins or orbitals brings, so the crystal may be unstable against one.", "The values with spin–orbit coupling rest on a further run, with no atom moved. All the others leave it out. In our tests on four compounds of Pb, formation energies lay 0.12 eV per atom below measured enthalpies on average without the coupling, and 0.03 below with it.", "The hull is built from a list of measured and predicted phases of these elements, in the same method. Most of those were relaxed by a learned potential and then loosely by DFT, which in a few left the potential's cell as it was.", "Without spin–orbit coupling, which lowers free atoms of Tl, Pb, Bi and Po, the cohesive energy is too high.", "A label such as O1 counts that element's sites, in the structure's order.", "The formation energy is relative to bcc Ba, rhombohedral Bi, α-rhombohedral B and O₂ molecules.", "With spin–orbit coupling a gap in r²SCAN is usually too narrow, so it needn't be nearer the real one than the gap without."], "values": {"formation_energy_eV_per_atom": -2.384, "energy_above_hull_meV_per_atom": 16, "cohesive_energy_eV_per_atom": 5.51, "band_gap_eV": 3.44, "gap_is_direct": false, "least_direct_gap_eV": 3.78, "density_g_per_cm3": 6.38, "volume_Å3_per_atom": 15.67, "magnetic_order": "none", "formation_energy_with_spin_orbit_eV_per_atom": -2.33, "band_gap_with_spin_orbit_eV": 3.31, "least_direct_gap_with_spin_orbit_eV": 3.66, "dimensions_of_bonding": 3, "is_polar": false, "nearest_neighbours_Å": {"B–O": 1.38, "Bi–O": 2.02, "Ba–O": 2.84}, "neighbours": {"Ba": "9 O at 2.84 to 2.94 Å", "Bi": "5 O (1 at 2.02, 2 at 2.24 and 2 at 2.60 Å)", "B": "3 O at 1.38 Å", "O1": "1 B at 1.38 Å, 2 Bi at 2.60 Å and 2 Ba at 2.86 and 2.88 Å", "O2": "1 Bi at 2.02 Å and 3 Ba (2 at 2.84 and 1 at 2.94 Å)", "O3": "1 B at 1.38 Å, 1 Bi at 2.24 Å (B–O–Bi 99°) and 2 Ba at 2.85 and 2.93 Å"}, "shortest_distances_of_other_pairs_Å": {"Bi–B": 2.8, "Bi–Bi": 3.42, "Ba–Bi": 3.59}, "lowest_mixture_of_other_formulas": [{"formula": "Ba3Bi(BO3)3", "space_group": "R-3", "share_of_atoms": 0.762, "formation_energy_eV_per_atom": -2.728, "structure_is_by_analogy": true}, {"formula": "Bi2O3", "space_group": "P2_1/c", "share_of_atoms": 0.238, "formation_energy_eV_per_atom": -1.284, "structure_is_from": "the Materials Project"}], "energy_above_that_mixture_meV_per_atom": 0}, "structure": {"cell": {"a": 13.175, "b": 5.163, "c": 6.571, "beta": 101.15}, "sites": [["Ba", "4i", 0.1755, 0, 0.2105], ["Bi", "4i", 0.4503, 0, 0.2396], ["B", "4i", 0.11, 0, 0.669], ["O", "4i", 0.0432, 0, 0.8062], ["O", "4i", 0.3431, 0, 0.9738], ["O", "8j", 0.1418, 0.2318, 0.5991]], "relaxed_in": "r²SCAN", "before_relaxation": {"source": "a calculated one from the Open Quantum Materials Database", "space_group": "C2/m", "cell": {"a": 13.046, "b": 5.164, "c": 6.548, "beta": 101.32}, "sites": [["Ba", "4i", 0.1778, 0, 0.2118], ["Bi", "4i", 0.4572, 0, 0.2401], ["B", "4i", 0.108, 0, 0.6642], ["O", "4i", 0.0413, 0, 0.8051], ["O", "4i", 0.3491, 0, 0.966], ["O", "8j", 0.1395, 0.2333, 0.5934]]}}, "notes_on_the_results": {"notes": ["Through its 9 O, Ba shares a face with 1 Bi, edges with 5 Ba, 2 Bi and 1 B, and corners with 2 Ba, 4 Bi and 4 B. Through its 5 O, Bi shares a face with 1 Ba, edges with 2 Ba and 2 B, and corners with 4 Ba and 2 Bi (Bi–O–Bi 166°). Through its 3 O, B shares edges with 1 Ba and 2 Bi, and corners with 4 Ba.", "The crystal lies 16 meV per atom above another structure of this formula, one from the Materials Project in space group Pnma. That structure has a formation energy of −2.400 eV per atom and 15.4 Å³ per atom, and is listed with 28 atoms in its primitive cell. On its own mesh of k-points, that structure's gap is 4.2 eV in r²SCAN. The Materials Project or the COD lists a sample in that space group.", "No moments survive from a start with parallel spins.", "The band gap is indirect, from a point near k = (0, 0.4, 0.5) to the zone-boundary point k = (1, 0, 0). The least direct gap lies at the zone-boundary point k = (1, 0, 0). Here k is in the reciprocal axes of the conventional cell.", "Without spin–orbit coupling, a wide gap in r²SCAN of an oxide of Bi is typically within about 10% of the measured edge of absorption."]}, "run_times": {"relaxation_and_ground_state": ["The learned potential PET-MAD, first guess at the structure, which DFT may not use (14 atoms): 22 s on 4 vCPUs (AMD EPYC).", "r²SCAN single point, 2 runs (14 atoms): 8 s (36 k-points) and 16 s (48 k-points, spin-polarised) on 4 vCPUs (AMD EPYC).", "r²SCAN single point (14 atoms, 192 k-points): 9 s on 16 vCPUs (AMD EPYC).", "r²SCAN relaxation (14 atoms, 48 k-points, 7 steps): 7 s on 16 vCPUs (AMD EPYC).", "r²SCAN single point with band energies (14 atoms, 48 k-points, bands at 98 k-points): 9 s on 16 vCPUs (AMD EPYC).", "r²SCAN single point with band energies, 2 runs (14 atoms, 48 k-points): 15 s (bands at 15 k-points) and 16 s (bands at 20 k-points) on 4 vCPUs (AMD EPYC).", "r²SCAN+SOC single point with band energies, 2 runs (14 atoms, 36 k-points): 9 s (with a search for the band edges over many further k-points) and 10 s (bands at 12 k-points) on 16 vCPUs (AMD EPYC).", "Together these used 17 vCPU-minutes."]}}